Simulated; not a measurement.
{"formula": "CoGaSn", "space_group": "C2/m", "property": "Bader charges", "method": {"name": "r²SCAN, with Bader's analysis of the density", "program": "our DFT code", "known_error": "In our tests on over 100 crystals, our DFT code's and VASP's mean charges of an element differed by 0.01 e in the median, and by about 0.3 e at most, in perchlorates, where our DFT code's match a calculation with all the electrons."}, "notes": ["A Bader charge is not an oxidation state: in a salt it's usually smaller, and in an alloy it also counts how the atoms share the space.", "Our own script averages the atoms' charges, and gives any maximum of the density on a bond between two like atoms of a non-metal or metalloid to those atoms.", "Electrons between the atoms, as in an electride, count as an atom's unless the density has a maximum there.", "The values leave out spin–orbit coupling.", "The remaining notes are on the crystal's structure and ground state.", "r²SCAN puts the magnetic metals Cr, Fe and Co too low in energy beside many of their compounds, so one that has been made can seem unstable, most of all where that element is among its competing phases. r²SCAN puts grey tin, the reference for Sn, about 0.1 eV per atom too far below white tin, the metal (against the real difference in Mehl et al., arXiv:2010.07168). So a metal's formation energy can be about 0.1 eV too high for each Sn atom, as our fit to measured intermetallics also finds, with a wide scatter. That changes its energy above the hull only where elemental Sn is a competing phase.", "r²SCAN can give a metal moments that are too large, or that the real one lacks, and can choose the wrong order."], "structure": {"cell": {"a": 9.15, "b": 3.324, "c": 7.317, "beta": 118.85}, "sites": [["Co", "4i", 0.1512, 0, 0.1923], ["Ga", "4i", 0.1607, 0, 0.551], ["Sn", "4i", 0.4131, 0, 0.1387]], "relaxed_in": "r²SCAN", "starting_structure": "a calculated one from the Alexandria database"}, "values": {"mean_charges_e": {"Co": -0.45, "Ga": 0.13, "Sn": 0.32}, "mean_basin_volumes_Å3": {"Co": 13.8, "Ga": 15.8, "Sn": 19.1}}, "ground_state": {"method": "r²SCAN", "program": "our DFT code", "energy_above_hull_meV_per_atom": 159, "magnetic_order": "antiferromagnetic"}, "run_times": {"this_property": ["Our DFT code, r²SCAN single point with Bader charges (12 atoms, 576 k-points, spin-polarised): 62 s on 16 vCPUs (AMD EPYC)."]}}